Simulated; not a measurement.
{"formula": "Bi2MnScO6", "space_group": "C2/c", "property": "magnetic ground state among collinear orders", "method": {"name": "r²SCAN+U (U = 1.7 eV on Mn)", "program": "dft", "known_error": "On oxides and halides with a U in our tests, it told rightly whether a magnet has a net moment or is an antiferromagnet in 158 of 184, missed measured ordered moments by 0.3 μB on average, and gave an order to 10 of 11 that really have none. Its competing phases and elements may have used any of our builds. Put on one zero, their energies agreed within 0.13 meV per atom in nine of ten, but about one magnetic run in fifty ended in another state."}, "notes": ["The moments are spins alone, and a site's is that within a sphere whose radius is about 0.4 of its atom's shortest bond.", "A label such as O3 counts that element's sites, in the structure's order.", "The values with spin–orbit coupling rest on a further run, with no atom moved and the spins started along c. All the others leave it out.", "In our tests on oxides, the gap in r²SCAN with a U missed measured ones by 0.5 eV on average, and was about as often too wide as too narrow."], "caution": "Some of these results are doubtful; see the notes after them.", "values": {"magnetic_order": "antiferromagnetic", "kind_of_order_is_decided_in_this_method": false, "net_moment_μB_per_formula_unit": 0.0, "site_moments_μB": {"Mn": [3.34, -3.34], "O3": [0.04, -0.04]}, "with_spin_orbit": {"sizes_of_spin_moments_μB": {"Mn": 3.34}}, "without_it_on_the_same_k_points": {"sizes_of_spin_moments_μB": {"Mn": 3.34}}, "list_of_orders": [{"order": "the ground state's order (spins opposed in half of the Mn–Mn pairs at 5.61 Å and all at 5.76 Å)", "energy_meV_per_magnetic_atom": -0.4}, {"order": "spins opposed in half of the Mn–Mn pairs at 5.61 Å and half at 5.76 Å", "energy_meV_per_magnetic_atom": 0.0}, {"order": "parallel spins", "energy_meV_per_magnetic_atom": 0}, {"order": "spins opposed in half of the Mn–Mn pairs at 5.61 Å and none at 5.76 Å", "energy_meV_per_magnetic_atom": 0.5}, {"order": "spins opposed in all of the Mn–Mn pairs at 5.61 Å and none at 5.76 Å", "energy_meV_per_magnetic_atom": 1.0}]}, "structure": {"cell": {"a": 9.613, "b": 5.8, "c": 9.829, "beta": 107.38}, "sites": [["Bi", "8f", 0.1349, 0.213, 0.6241], ["Mn", "4c", 0.25, 0.25, 0], ["Sc", "4e", 0, 0.2213, 0.25], ["O", "8f", 0.094, 0.1651, 0.0846], ["O", "8f", 0.1516, 0.065, 0.8379], ["O", "8f", 0.1565, 0.4241, 0.3792]], "relaxed_in": "r²SCAN+U (U = 1.7 eV on Mn)", "starting_structure": "a calculated one from the Materials Project"}, "ground_state": {"method": "r²SCAN+U", "program": "dft", "energy_above_hull_meV_per_atom": 33}, "notes_on_the_results": {"notes": ["By their coarse meshes of k-points, the list's energies can be several meV off.", "The magnetic order is undecided, since the lowest states are too close to rank with confidence. One of them has a net moment of 4.0 μB per formula unit, and the values are for another. Spins are opposed in half of the Mn–Mn pairs at 5.61 Å and in half at 5.71 Å. The spins form alternating (111) layers, 4.1 Å apart.", "This is the lowest state found from nine collinear starts. The list's distances and energies, per Mn, are from rougher runs with fewer k-points, on the structure relaxed from parallel spins. With the full k-points, and relaxed only where that promised a gain, this state lies 0.3 meV per Mn below parallel spins. Relaxing this order promised next to no gain, so its structure is the one to which the parallel start relaxed. The gap depends on the order: in r²SCAN+U and on the same k-points, another state, with a net moment of 4.0 μB per formula unit, has a gap that is 0.12 eV narrower. The list leaves out further states, from +1.1 up.", "The electrons with a U may settle in several states, and this is the lowest that a search found in this cell."]}}